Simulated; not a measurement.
{"material": "amorphous Si₅₇Ca₂₂Al₂₁ oxynitride with 21% N", "nominal_atomic_percent": {"Al": 8.35, "Ca": 8.74, "N": 12.65, "O": 47.6, "Si": 22.66}, "how_its_cells_were_made": "The learned potential PET-MAD-S 1.6 cooled 6 melts of about 100 atoms (starting temperature 3900 to 4200 K) at 85 to 93 K/ps, with its pressure corrected to DFT's, to 45% of their starting temperature, and then to 300 K in a few ps. VASP, in r²SCAN+rVV10 without spin, then relaxed each glass's atoms and volume at 0 K. Springs kept the hot anions from pairing. So fast a quench leaves more disorder than a real glass has, and the composition may really crystallise or unmix.", "cell": "Number 2 of 6. One cell's values scatter about the glass's.", "atoms_in_the_cell": {"Al": 8, "Ca": 9, "N": 12, "O": 47, "Si": 22}, "structure": {"method": "A learned potential's quench, last relaxed in r²SCAN+rVV10 by our DFT code.", "cubic_cell_side_angstrom": 10.947, "positions_angstrom": {"Al": [[6.12, 3.72, 9.29], [4.33, 7.93, 6.08], [6.06, 1.07, 0.16], [8.55, 9.87, 3.86], [3.28, 10.73, 4.83], [10.05, 1.81, 10.03], [4.79, 3.6, 1.18], [7.29, 9.44, 9.47]], "Ca": [[3.56, 8.51, 2.68], [0.23, 10.44, 1.95], [6.21, 6.81, 10.95], [5.73, 5.01, 6.55], [0.94, 8.54, 6.96], [1.82, 4.42, 2.07], [6.28, 1.05, 6.76], [8.82, 3.55, 7.13], [8.18, 4.98, 3.08]], "N": [[1.76, 4.81, 4.44], [4.31, 1.15, 5.32], [9.57, 1.17, 0.77], [9.65, 5.97, 10.27], [10.88, 6.87, 5.53], [8.83, 2.45, 3.31], [0.24, 2.82, 2.55], [6.94, 1.14, 1.84], [0.79, 7.41, 9.07], [3.54, 7.11, 9.87], [8.1, 5.93, 5.94], [4.12, 2.43, 2.63]], "O": [[2.21, 5.08, 9.71], [8.15, 8.22, 10.37], [3.75, 6.26, 5.9], [5.35, 7.42, 1.92], [1.97, 1.0, 1.09], [6.37, 6.28, 4.09], [9.98, 0.48, 8.96], [8.55, 1.4, 6.86], [0.6, 2.61, 10.37], [2.76, 1.34, 9.56], [6.34, 2.58, 4.27], [5.36, 0.58, 9.33], [8.07, 6.52, 1.43], [10.14, 4.32, 4.68], [10.29, 8.02, 1.04], [4.8, 4.8, 8.7], [1.35, 8.51, 2.51], [8.69, 9.93, 2.08], [4.33, 3.95, 4.97], [6.04, 7.65, 6.26], [3.04, 3.21, 0.47], [5.74, 2.78, 10.77], [7.37, 10.76, 10.72], [4.37, 0.47, 0.65], [10.9, 1.77, 5.21], [9.53, 7.62, 7.75], [1.52, 6.53, 0.77], [3.83, 9.03, 4.85], [5.72, 8.6, 9.36], [0.04, 6.1, 2.85], [3.82, 5.93, 3.29], [7.86, 10.14, 7.98], [3.63, 8.57, 7.55], [3.14, 10.77, 3.0], [7.51, 0.24, 4.37], [4.52, 5.14, 0.29], [10.3, 10.4, 6.64], [1.6, 10.56, 5.45], [9.13, 3.22, 9.46], [5.92, 4.65, 2.22], [8.03, 8.38, 4.54], [10.15, 5.34, 7.7], [7.25, 4.87, 10.04], [10.26, 10.41, 4.06], [9.04, 3.89, 1.02], [6.6, 3.22, 7.7], [3.34, 9.74, 9.82]], "Si": [[9.14, 0.14, 7.63], [4.11, 8.49, 9.09], [0.08, 0.13, 5.33], [8.2, 0.21, 1.17], [0.32, 5.62, 4.5], [2.04, 2.14, 10.79], [4.66, 2.41, 4.31], [8.78, 4.49, 10.43], [7.21, 7.19, 5.24], [10.31, 6.58, 8.82], [9.7, 2.55, 1.78], [7.34, 1.57, 3.45], [3.91, 0.28, 9.93], [5.39, 6.08, 2.79], [3.81, 5.39, 9.82], [9.02, 7.23, 0.37], [1.85, 6.67, 10.07], [3.3, 5.22, 4.73], [0.55, 7.31, 1.87], [3.4, 1.03, 1.97], [10.4, 2.8, 4.04], [9.59, 6.47, 6.52]]}}, "density": {"method": "The volume that VASP's r²SCAN+rVV10 gave after the learned potential's quench.", "known_error": "It was 4% from the measured density (root mean square) in 45 oxide glasses and dense films.", "g_per_cm3": 2.68}, "thermal_conductivity": {"method": "Calculated by the harmonic theory of Allen and Feldman, in r²SCAN+rVV10 without spin, by our plane-wave PAW DFT code. That relaxed the cell's atoms again at its volume, to 0.003 eV/Å, and found its force constants by perturbation theory, at 500 eV and Γ. They were interpolated to 4×4×4 wavevectors, with the long-ranged forces of the Born charges. A mode's diffusivity sums its couplings to the others by the heat flux, and we gave that sum's delta function a Gaussian's standard deviation of 1.5 meV, which is four spacings of the lower half of the modes. The modes have Bose–Einstein statistics, and the structure is frozen at every temperature. Anharmonicity, the long free paths of sound waves, any electrons' heat and a film's interfaces are left out.", "known_error": "It usually reads low, and it failed its check on films. For about 55 bulk oxide glasses at room temperature, it gave a median 0.8 of the measured value, and 0.65 to 1.1 for eight in ten. About a quarter of those were measured as diffusivities, which we multiplied by our own heat capacities. For 19 oxide and nitride films the median was 0.8 too, but that range was 0.5 to 1.6, and it predicted the changes between one laboratory's films no better than assuming none. In–Zn and In–Ga–Zn oxides read 0.45 to 0.75, and no oxide of Hf or Zr could be checked. Other temperatures are nearly unchecked, and the cold values can be much lower still, as Si₃N₄'s was at 100 K.", "at_300_k_w_per_m_k": 0.933, "along_x_y_and_z_at_300_k_w_per_m_k": [1.03, 0.901, 0.87], "by_temperature_w_per_m_k": {"100 K": 0.441, "150 K": 0.634, "200 K": 0.768, "250 K": 0.863, "300 K": 0.933, "400 K": 1.03, "500 K": 1.08, "600 K": 1.12}}, "dielectric_response": {"method": "Perturbation theory in r²SCAN+rVV10 by our DFT code, on a shifted 2×2×2 mesh, with the ions' part from the harmonic modes at Γ. One soft mode can dominate that part in a cell.", "known_error": "These weren't themselves checked against measurements. In 356 oxide cells both constants were a median 2% above those of a method in VASP, whose static constant erred by about 25% against measured oxides. That one was 1.6 to 1.8 times too high for five of nine films with much La or Zr, and only 0.4 to 0.6 of the four highest measured constants, those of Nb₂O₅, SrTa₂O₆, LaLuO₃ and a bismuth borate.", "electronic_dielectric_constant": 2.73, "static_dielectric_constant": 6.95, "mean_born_charges_e": {"Al": 2.72, "Ca": 2.35, "N": -2.06, "O": -1.79, "Si": 3.01}}, "run_times": ["r²SCAN+rVV10 relaxation, perturbation theory with a field and Allen–Feldman sums in our DFT code (98 atoms): 394 s on 16 vCPUs (AMD EPYC)."]}